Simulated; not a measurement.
{"formula": "Ba3IrO6", "space_group": "C2/m", "property": "surface energy and band edges", "of": {"face": "(1 1 0)", "termination": "half a plane of Ba, with O at 1.11 Å beneath it as cut"}, "method": {"name": "r²SCAN on a slab", "program": "dft"}, "notes": ["The cut leaves half of one plane on each side, and a face that ends in a whole plane can have very different values.", "The cut breaks 26.7 Ba–O (2.55 to 3.32 Å) bonds per nm², for the two new faces together.", "The slab is bare and stoichiometric. A learned potential (PET-OMat) chose its cut and starting positions, from which r²SCAN relaxed it, with its middle held.", "The values leave out spin–orbit coupling.", "The remaining notes are on the crystal's structure and ground state.", "With spin–orbit coupling a gap in r²SCAN is usually too narrow, so it needn't be nearer the real one than the gap without.", "The magnetic orders were compared without spin–orbit coupling, which is strong on Ir, and can change which is lowest.", "r²SCAN can choose the wrong magnetic order, or give one to a crystal that really has none."], "caution": "Some of these results are doubtful; see the notes after them.", "values": {"surface_energy_J_per_m2": null, "ionisation_energy_eV": null, "electron_affinity_eV": null}, "structure": {"cell": {"a": 10.491, "b": 6.075, "c": 6.324, "beta": 123.44}, "sites": [["Ba", "2a", 0, 0, 0], ["Ba", "4i", 0.2413, 0, 0.7271], ["Ir", "2d", 0, 0.5, 0.5], ["O", "4i", 0.2924, 0, 0.2045], ["O", "8j", 0.0539, 0.2756, 0.3451]], "relaxed_in": "r²SCAN", "starting_structure": "a calculated one from the Open Quantum Materials Database", "slab": {"atoms": 60, "thickness_A": 15.0, "surface_cell": {"a": 6.32, "b": 10.67, "gamma": 87.1}}}, "ground_state": {"method": "r²SCAN", "program": "dft", "energy_above_hull_meV_per_atom": 0, "magnetic_order": "antiferromagnetic"}, "notes_on_the_results": {"notes": ["More than 3.5 Å below the face, neighbouring atoms move 0.6 Å against each other as the slab relaxes, so it may no longer be a piece of this crystal. So its figures are unreliable, and none is given as a value.", "The remaining notes are on the crystal's structure and ground state.", "Without a U, the gap in r²SCAN of a compound with moments on an open d shell can be several times too narrow."], "on_the_method": {"known_error": "None applies, since it gives no value."}}, "run_times": {"this_property": ["The learned potential PET-OMat, first guess at the structure, which DFT may not use (20 atoms): 11 s on 4 vCPUs (AMD EPYC).", "The learned potential PET-OMat, screening and relaxations of candidate slabs, 3 runs (at most 96 atoms): from 1.9 min (1 face) to 8.6 min (13 faces) on 16 vCPUs (AMD EPYC), summing to 13 min.", "r²SCAN single point, 13 runs (spin-polarised): from 10 s (20 atoms, 105 k-points) to 11 min (100 atoms, 16 k-points, cell with vacuum) on 16 vCPUs (AMD EPYC), summing to 26 min.", "r²SCAN single point (100 atoms, 49 k-points, spin-polarised, cell with vacuum): 15 min on 32 vCPUs (AMD EPYC).", "r²SCAN relaxation in a fixed cell, 5 runs (spin-polarised, cell with vacuum): from 74 s (40 atoms, 12 k-points, 6 steps) to 4.1 min (100 atoms, 9 k-points, 8 steps) on 16 vCPUs (AMD EPYC), summing to 12 min.", "r²SCAN single point with band energies, 3 runs (spin-polarised): from 14 s (20 atoms, 75 k-points, bands at 1 k-point) to 7.4 min (100 atoms, 16 k-points, bands at 20 k-points, cell with vacuum) on 16 vCPUs (AMD EPYC), summing to 9.9 min.", "r²SCAN single point with band energies (20 atoms, 24 k-points, bands at 1 k-point, spin-polarised): 18 s on 4 vCPUs (Intel Xeon).", "HSE06 single point with band energies (20 atoms, 24 k-points, bands at 4 k-points, spin-polarised): 27 s on 16 vCPUs (AMD EPYC).", "HSE06 single point (60 atoms, 4 k-points, spin-polarised, cell with vacuum): 45 min on 32 vCPUs (AMD EPYC).", "HSE06 single point (40 atoms, 6 k-points, spin-polarised, cell with vacuum): 35 min on 16 vCPUs (AMD EPYC).", "Together these used 58 vCPU-hours.", "These runs were for 4 cuts of its faces together."]}}